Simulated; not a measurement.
{"series": "Wet etching of SiF₃–CH₂NH₂, with 3 further water molecules", "what_changes": "the etchant", "about": "These values are gathered from the members' own records, and the series may have further members that aren't given here. A pair of members is compared in the methods that have both. The methods disagree on it if two put it in opposite orders, each by more than any stated margin, and it's otherwise too close to tell if one is within that margin. Signs are counted likewise. A percentage is null where the mean size is within the margin. Agreement between methods doesn't show that they're right.", "quantities": [{"quantity": "the free-energy barrier at 25 °C, in kJ/mol, as the largest rise from the separate reactants, their complex or an intermediate", "methods_and_checks": ["Each cluster is a free molecule, whose name gives the bond that breaks after a dash, or as atoms 1 and 2 of its SMILES, and one step's rate isn't a film's etch rate. The functionals' values are def2-TZVPD single points by PySCF 2.15.1, in SMD water unless another continuum is named, on B3LYP-D4's structures, which a learned potential proposed, and with B3LYP-D4's vibrations. Any CCSD(T) is Psi4 1.11's DLPNO, with MP2's correction to the basis limit and ωB97M-V's solvation. The separate reactants are the cluster alone, and the etchant with its waters, each at 1 mol/L but for water, which is pure. Every method's barrier is along the path whose top is the lowest found by ωB97M-V, though it may start from a minimum beside that path, and every method's highest free energy is on that same path, which needn't be the lowest by the other methods. These calculations missed their check against measurements. ωB97M-V's barriers are 13 kJ/mol (17%) off on average for molecules in water, and order 49 of 53 clearly different pairs rightly, but its differences are about as far off as the measured ones are large. Against films' etch rates it's 27 kJ/mol (30%) off for Si, Ge and their compounds, and 44 (54%) too low for metals' oxides. It orders only 24 of 35 clear pairs of films rightly, and wrongly makes nitride faster than silica in dilute HF, and Ge slower than Si in H₂O₂.", {"for": ["OH⁻", "H₃O⁺ (hydrolysis)"], "about": "Water's own path also runs in such a bath, so a barrier above water's doesn't mean that this etchant slows the step."}], "members": [{"member": "water", "note": "Associative.", "ωB97M-V": 134.2, "PBE0-D3(BJ)": 135.2, "r²SCAN-D4": 123.9, "LC-ωPBE-D3(BJ)": 137.7, "CCSD(T)": 143.3, "ωB97M-V in C-PCM": 133.1}, {"member": "OH⁻", "note": "Associative.", "ωB97M-V": 108.7, "PBE0-D3(BJ)": 115.9, "r²SCAN-D4": 105.3, "LC-ωPBE-D3(BJ)": 118.0, "CCSD(T)": 114.2, "ωB97M-V in C-PCM": 114.5}, {"member": "H₃O⁺ (hydrolysis)", "note": "Associative.", "ωB97M-V": 124.5, "PBE0-D3(BJ)": 124.9, "r²SCAN-D4": 115.9, "LC-ωPBE-D3(BJ)": 126.8, "CCSD(T)": 133.5, "ωB97M-V in C-PCM": 127.3}, {"member": "HF", "note": "Associative.", "ωB97M-V": 117.9, "PBE0-D3(BJ)": 116.1, "r²SCAN-D4": 106.6, "LC-ωPBE-D3(BJ)": 119.8, "CCSD(T)": 125.5, "ωB97M-V in C-PCM": 117.8}, {"member": "F⁻", "note": "Associative.", "ωB97M-V": 112.6, "PBE0-D3(BJ)": 120.0, "r²SCAN-D4": 108.1, "LC-ωPBE-D3(BJ)": 127.9, "CCSD(T)": 116.7, "ωB97M-V in C-PCM": 107.4}, {"member": "HF₂⁻", "note": "Associative.", "ωB97M-V": 122.4, "PBE0-D3(BJ)": 117.1, "r²SCAN-D4": 108.6, "LC-ωPBE-D3(BJ)": 130.1, "CCSD(T)": 122.9, "ωB97M-V in C-PCM": 122.0}], "agreement": {"margin": 4.0, "all methods": {"on_each_member's_sign": {"agree": 6, "disagree": 0}, "on_each_pair's_order": {"agree": 7, "disagree": 2, "too_close_to_tell": 6}}, "PBE0-D3(BJ) against ωB97M-V": {"on_each_member's_sign": {"agree": 6, "disagree": 0}, "on_each_pair's_order": {"agree": 8, "disagree": 0, "too_close_to_tell": 7}, "mean_difference": 1.48, "mean_absolute_difference_as_percent_of_the_mean_size": 3.2, "mean_absolute_difference_in_changes_between_members_as_percent_of_their_mean_size": 54.3}, "r²SCAN-D4 against ωB97M-V": {"on_each_member's_sign": {"agree": 6, "disagree": 0}, "on_each_pair's_order": {"agree": 8, "disagree": 0, "too_close_to_tell": 7}, "mean_difference": -8.65, "mean_absolute_difference_as_percent_of_the_mean_size": 7.2, "mean_absolute_difference_in_changes_between_members_as_percent_of_their_mean_size": 44.2}, "LC-ωPBE-D3(BJ) against ωB97M-V": {"on_each_member's_sign": {"agree": 6, "disagree": 0}, "on_each_pair's_order": {"agree": 9, "disagree": 1, "too_close_to_tell": 5}, "mean_difference": 6.67, "mean_absolute_difference_as_percent_of_the_mean_size": 5.6, "mean_absolute_difference_in_changes_between_members_as_percent_of_their_mean_size": 55.0}, "CCSD(T) against ωB97M-V": {"on_each_member's_sign": {"agree": 6, "disagree": 0}, "on_each_pair's_order": {"agree": 12, "disagree": 0, "too_close_to_tell": 3}, "mean_difference": 5.97, "mean_absolute_difference_as_percent_of_the_mean_size": 5.0, "mean_absolute_difference_in_changes_between_members_as_percent_of_their_mean_size": 35.7}, "ωB97M-V in C-PCM against ωB97M-V": {"on_each_member's_sign": {"agree": 6, "disagree": 0}, "on_each_pair's_order": {"agree": 12, "disagree": 0, "too_close_to_tell": 3}, "mean_difference": 0.3, "mean_absolute_difference_as_percent_of_the_mean_size": 2.1, "mean_absolute_difference_in_changes_between_members_as_percent_of_their_mean_size": 40.0}}}, {"quantity": "the path's highest free energy above the separate reactants at 25 °C, in kJ/mol", "methods_and_checks": ["Each cluster is a free molecule, whose name gives the bond that breaks after a dash, or as atoms 1 and 2 of its SMILES, and one step's rate isn't a film's etch rate. The functionals' values are def2-TZVPD single points by PySCF 2.15.1, in SMD water unless another continuum is named, on B3LYP-D4's structures, which a learned potential proposed, and with B3LYP-D4's vibrations. Any CCSD(T) is Psi4 1.11's DLPNO, with MP2's correction to the basis limit and ωB97M-V's solvation. The separate reactants are the cluster alone, and the etchant with its waters, each at 1 mol/L but for water, which is pure. Every method's barrier is along the path whose top is the lowest found by ωB97M-V, though it may start from a minimum beside that path, and every method's highest free energy is on that same path, which needn't be the lowest by the other methods. These calculations missed their check against measurements. ωB97M-V's barriers are 13 kJ/mol (17%) off on average for molecules in water, and order 49 of 53 clearly different pairs rightly, but its differences are about as far off as the measured ones are large. Against films' etch rates it's 27 kJ/mol (30%) off for Si, Ge and their compounds, and 44 (54%) too low for metals' oxides. It orders only 24 of 35 clear pairs of films rightly, and wrongly makes nitride faster than silica in dilute HF, and Ge slower than Si in H₂O₂.", {"for": ["OH⁻", "H₃O⁺ (hydrolysis)"], "about": "Water's own path also runs in such a bath, so a barrier above water's doesn't mean that this etchant slows the step."}], "members": [{"member": "water", "ωB97M-V": 78.2, "PBE0-D3(BJ)": 80.1, "r²SCAN-D4": 62.1, "LC-ωPBE-D3(BJ)": 78.1, "CCSD(T)": 92.2, "ωB97M-V in C-PCM": 82.0}, {"member": "OH⁻", "ωB97M-V": 42.9, "PBE0-D3(BJ)": 56.3, "r²SCAN-D4": 39.0, "LC-ωPBE-D3(BJ)": 55.5, "CCSD(T)": 52.3, "ωB97M-V in C-PCM": 44.0}, {"member": "H₃O⁺ (hydrolysis)", "ωB97M-V": 84.4, "PBE0-D3(BJ)": 85.0, "r²SCAN-D4": 68.6, "LC-ωPBE-D3(BJ)": 82.9, "CCSD(T)": 95.8, "ωB97M-V in C-PCM": 85.9}, {"member": "HF", "ωB97M-V": 46.8, "PBE0-D3(BJ)": 50.3, "r²SCAN-D4": 33.6, "LC-ωPBE-D3(BJ)": 47.7, "CCSD(T)": 56.7, "ωB97M-V in C-PCM": 51.9}, {"member": "F⁻", "ωB97M-V": 69.3, "PBE0-D3(BJ)": 77.9, "r²SCAN-D4": 57.1, "LC-ωPBE-D3(BJ)": 83.5, "CCSD(T)": 78.2, "ωB97M-V in C-PCM": 63.6}, {"member": "HF₂⁻", "ωB97M-V": 49.6, "PBE0-D3(BJ)": 58.2, "r²SCAN-D4": 31.7, "LC-ωPBE-D3(BJ)": 66.2, "CCSD(T)": 57.7, "ωB97M-V in C-PCM": 51.7}], "agreement": {"margin": 4.0, "all methods": {"on_each_member's_sign": {"agree": 6, "disagree": 0}, "on_each_pair's_order": {"agree": 9, "disagree": 3, "too_close_to_tell": 3}}, "PBE0-D3(BJ) against ωB97M-V": {"on_each_member's_sign": {"agree": 6, "disagree": 0}, "on_each_pair's_order": {"agree": 11, "disagree": 0, "too_close_to_tell": 4}, "mean_difference": 6.1, "mean_absolute_difference_as_percent_of_the_mean_size": 9.9, "mean_absolute_difference_in_changes_between_members_as_percent_of_their_mean_size": 27.8}, "r²SCAN-D4 against ωB97M-V": {"on_each_member's_sign": {"agree": 6, "disagree": 0}, "on_each_pair's_order": {"agree": 12, "disagree": 1, "too_close_to_tell": 2}, "mean_difference": -13.2, "mean_absolute_difference_as_percent_of_the_mean_size": 21.3, "mean_absolute_difference_in_changes_between_members_as_percent_of_their_mean_size": 26.2}, "LC-ωPBE-D3(BJ) against ωB97M-V": {"on_each_member's_sign": {"agree": 6, "disagree": 0}, "on_each_pair's_order": {"agree": 11, "disagree": 1, "too_close_to_tell": 3}, "mean_difference": 7.12, "mean_absolute_difference_as_percent_of_the_mean_size": 12.4, "mean_absolute_difference_in_changes_between_members_as_percent_of_their_mean_size": 45.1}, "CCSD(T) against ωB97M-V": {"on_each_member's_sign": {"agree": 6, "disagree": 0}, "on_each_pair's_order": {"agree": 12, "disagree": 0, "too_close_to_tell": 3}, "mean_difference": 10.3, "mean_absolute_difference_as_percent_of_the_mean_size": 16.6, "mean_absolute_difference_in_changes_between_members_as_percent_of_their_mean_size": 11.7}, "ωB97M-V in C-PCM against ωB97M-V": {"on_each_member's_sign": {"agree": 6, "disagree": 0}, "on_each_pair's_order": {"agree": 12, "disagree": 0, "too_close_to_tell": 3}, "mean_difference": 1.32, "mean_absolute_difference_as_percent_of_the_mean_size": 5.2, "mean_absolute_difference_in_changes_between_members_as_percent_of_their_mean_size": 19.5}}}, {"quantity": "the free energy of the whole reaction with the neutral reagent, between separate molecules with no explicit water at 25 °C, in kJ/mol", "methods_and_checks": ["Each cluster is a free molecule, whose name gives the bond that breaks after a dash, or as atoms 1 and 2 of its SMILES, and one step's rate isn't a film's etch rate. The functionals' values are def2-TZVPD single points by PySCF 2.15.1, in SMD water unless another continuum is named, on B3LYP-D4's structures, which a learned potential proposed, and with B3LYP-D4's vibrations. Any CCSD(T) is Psi4 1.11's DLPNO, with MP2's correction to the basis limit and ωB97M-V's solvation. The separate reactants are the cluster alone, and the etchant with its waters, each at 1 mol/L but for water, which is pure.", "Against eight measured equilibria, ωB97M-V's net reactions are 28 kJ/mol (109%) too favourable for the four in which HF replaces a borate's OH, and 6 (47%) off on average for the rest.", {"for": ["HF"], "about": "Against the NBS tables (Wagman et al., J. Phys. Chem. Ref. Data 11, Suppl. 2, 1982), ωB97M-V in SMD hydrates a lone HF 14 kJ/mol (43%) too weakly, and a water 4 kJ/mol (16%) too strongly, which by itself makes the side with HF too high."}], "members": [{"member": "water", "ωB97M-V": -104.3, "PBE0-D3(BJ)": -99.7, "r²SCAN-D4": -109.8, "LC-ωPBE-D3(BJ)": -99.3, "CCSD(T)": -108.5, "ωB97M-V in C-PCM": -106.3}, {"member": "HF", "ωB97M-V": -116.0, "PBE0-D3(BJ)": -110.4, "r²SCAN-D4": -124.6, "LC-ωPBE-D3(BJ)": -108.9, "CCSD(T)": -122.9, "ωB97M-V in C-PCM": -115.6}], "agreement": {"margin": 4.0, "all methods": {"on_each_member's_sign": {"agree": 2, "disagree": 0}, "on_each_pair's_order": {"agree": 1, "disagree": 0}}, "PBE0-D3(BJ) against ωB97M-V": {"on_each_member's_sign": {"agree": 2, "disagree": 0}, "on_each_pair's_order": {"agree": 1, "disagree": 0}, "mean_difference": 5.1, "mean_absolute_difference_as_percent_of_the_mean_size": 4.6, "mean_absolute_difference_in_changes_between_members_as_percent_of_their_mean_size": 8.5}, "r²SCAN-D4 against ωB97M-V": {"on_each_member's_sign": {"agree": 2, "disagree": 0}, "on_each_pair's_order": {"agree": 1, "disagree": 0}, "mean_difference": -7.05, "mean_absolute_difference_as_percent_of_the_mean_size": 6.4, "mean_absolute_difference_in_changes_between_members_as_percent_of_their_mean_size": 26.5}, "LC-ωPBE-D3(BJ) against ωB97M-V": {"on_each_member's_sign": {"agree": 2, "disagree": 0}, "on_each_pair's_order": {"agree": 1, "disagree": 0}, "mean_difference": 6.05, "mean_absolute_difference_as_percent_of_the_mean_size": 5.5, "mean_absolute_difference_in_changes_between_members_as_percent_of_their_mean_size": 17.9}, "CCSD(T) against ωB97M-V": {"on_each_member's_sign": {"agree": 2, "disagree": 0}, "on_each_pair's_order": {"agree": 1, "disagree": 0}, "mean_difference": -5.55, "mean_absolute_difference_as_percent_of_the_mean_size": 5.0, "mean_absolute_difference_in_changes_between_members_as_percent_of_their_mean_size": 23.1}, "ωB97M-V in C-PCM against ωB97M-V": {"on_each_member's_sign": {"agree": 2, "disagree": 0}, "on_each_pair's_order": {"agree": 1, "disagree": 0}, "mean_difference": -0.8, "mean_absolute_difference_as_percent_of_the_mean_size": 1.1, "mean_absolute_difference_in_changes_between_members_as_percent_of_their_mean_size": 20.5}}}]}